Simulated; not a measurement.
{"formula": "GdSb2O4I", "space_group": "P4/mmm", "property": "Mössbauer parameters", "of": {"nucleus": "121Sb"}, "method": {"name": "r²SCAN", "program": "dft", "known_error": "In our tests its isomer shifts missed 16 measured ones by 0.5 mm/s on average, and its quadrupole couplings missed 83 measured ones of various elements, three of them Sb's, by 10% in the median."}, "notes": ["The parameters are for atoms at rest. Velocities are for the γ ray of 37.13 keV. The coupling is eQVzz, for the ground level's tabulated quadrupole moment Q of −543 mb (Stone, IAEA, INDC(NDS)-0833, 2021).", "The hyperfine field rests on the calculated magnetic order, leaves out its orbital and dipolar parts, and isn't given as a value. At Sb in Pd₂MnSb it was 15% too large (Phys. Rev. C 13, OSTI 7362589).", "The isomer shift is against InSb, from the density at the nucleus by a straight line that is fitted to the measured shifts of 16 sites. In our tests that line put InSb itself at +0.47 mm/s, and not at zero. How well it ranks similar crystals hasn't been tested.", "Spin–orbit coupling is left out, which can move the gradients at and beside Gd, Sb and I. In our tests it moved some heavy elements' by next to nothing, and Bi's in Bi₂Se₃ by over half.", "The gradients are those of the magnetic state, whose order, uneven filling of the orbitals or slight distortion can give a site a gradient or an asymmetry that the structure's symmetry forbids.", "The remaining notes are on the crystal's structure and ground state.", "With spin–orbit coupling a gap in r²SCAN is usually too narrow, so it needn't be nearer the real one than the gap without.", "r²SCAN can choose the wrong magnetic order, or give one to a crystal that really has none."], "values": {"sites": {"Sb": {"isomer_shift_mm_per_s": -6.72, "quadrupole_coupling_mm_per_s": 6.75, "Vzz_1e21_V_per_m2": -15.4, "asymmetry": 0, "Vzz_axis": "along c", "contact_hyperfine_field_T": null}}}, "structure": {"cell": {"a": 3.844, "c": 9.55}, "sites": [["Gd", "1a", 0, 0, 0], ["Sb", "2h", 0.5, 0.5, 0.2561], ["O", "4i", 0, 0.5, 0.1498], ["I", "1b", 0, 0, 0.5]], "relaxed_in": "r²SCAN", "starting_structure": "a calculated one, made by putting other elements into a structure from the Materials Project or the Crystallography Open Database and relaxing it with the learned potential PET-OMat"}, "ground_state": {"method": "r²SCAN", "program": "dft", "energy_above_hull_meV_per_atom": 26, "magnetic_order": "antiferromagnetic"}, "notes_on_the_results": {"notes": ["At Sb the calculation gives a contact hyperfine field of zero.", "By Löwdin's projections, Sb's valence shell holds 1.80 s and 1.87 p electrons, of which the p orbital along the axis of Vzz holds 0.75 electrons, and the two across it 0.56 each on average. These counts move charge from anions to cations, so they compare only between sites with like neighbours, and to about 0.03 electron. In our tests an imbalance of under 0.2 electron followed the gradient poorly. In a few test crystals an s electron was worth about −19 mm/s of shift, and a p electron +1.", "The remaining notes are on the crystal's structure and ground state.", "At its size, the gap in r²SCAN is typically 20 to 40% too narrow, by our tests, and can be under half the real one."]}, "run_times": {"this_property": ["r²SCAN single point with electric field gradients (16 atoms, 128 k-points, spin-polarised): 82 s on 4 vCPUs (Intel Xeon).", "r²SCAN single point (16 atoms, 128 k-points, spin-polarised): 92 s on 4 vCPUs (Intel Xeon).", "Together these used 12 vCPU-minutes."]}}